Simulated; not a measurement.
{"formula": "Ba2CaIn2P4", "space_group": "C2/m", "property": "surface energy and band edges", "of": {"face": "(1 0 0)", "termination": "P, with In at 0.73 Å beneath it as cut"}, "method": {"name": "r²SCAN+rVV10 on a slab, with HSE06 for the band edges that are marked so", "program": "dft", "known_error": "In our tests on ten faces, ionisation energies were on average 0.4 eV off in HSE06 and 0.8 in r²SCAN, and up to 1.1 and 1.7 too low (MgO), and seven faces' affinities 0.3 and 0.4 eV off on average, and up to 0.9 and 1.2; the surface energy is untested."}, "notes": ["The cut breaks 12.6 Ba–P (3.42 Å) and 6.3 In–P (2.76 Å) bonds per nm², for the two new faces together.", "The slab is bare and stoichiometric. A learned potential (PET-OMat) chose its cut and starting positions, from which r²SCAN+rVV10 relaxed it, with its middle held. A reconstruction may have been missed."], "caution": "The crystal's structure or ground state is in some doubt; see the notes after the results.", "structure": {"cell": {"a": 16.009, "b": 4.176, "c": 7.614, "beta": 108.73}, "sites": [["Ba", "4i", 0.1219, 0, 0.5464], ["Ca", "2a", 0, 0, 0], ["In", "4i", 0.3339, 0, 0.0098], ["P", "4i", 0.2141, 0, 0.2025], ["P", "4i", 0.4807, 0, 0.254]], "relaxed_in": "r²SCAN+rVV10", "starting_structure": "a calculated one from the Alexandria database", "slab": {"atoms": 27, "thickness_A": 22.7, "surface_cell": {"a": 4.18, "b": 7.61, "gamma": 90.0}}}, "values": {"surface_energy_J_per_m2": 0.86, "ionisation_energy_eV": 4.83, "electron_affinity_eV": 4.07, "ionisation_energy_hse06_eV": 5.02, "electron_affinity_hse06_eV": 3.89, "gap_at_face_eV": 0.76, "tensile_surface_stress_averaged_over_directions_N_per_m": 0.1, "outer_atoms_move_out_from_slab_middle_A": {"P": -0.01}}, "ground_state": {"method": "r²SCAN+rVV10", "program": "dft", "energy_above_hull_meV_per_atom": 12, "magnetic_order": "none"}, "notes_on_the_results": {"notes": ["The remaining notes are on the crystal's structure and ground state.", "At its size, the gap in r²SCAN+rVV10 is typically 20 to 40% too narrow, by our tests, and can be under half the real one."]}, "run_times": {"this_property": ["The learned potential PET-OMat, first guess at the structure, which DFT may not use (9 atoms): 9 s on 4 vCPUs (AMD EPYC).", "The learned potential PET-OMat, screening and relaxations of candidate slabs, 3 runs (at most 128 atoms): from 33 s (1 face) to 10 min (14 faces) on 16 vCPUs, summing to 14 min.", "r²SCAN+rVV10 relaxation in a fixed cell, 7 runs (cell with vacuum): from 15 s (18 atoms, 18 k-points, 4 steps) to 94 s (72 atoms, 15 k-points, 7 steps) on 16 vCPUs (AMD EPYC), summing to 4.8 min.", "r²SCAN+rVV10 single point, 8 runs: from 12 s (18 atoms, 28 k-points, cell with vacuum) to 1.9 min (72 atoms, 32 k-points, cell with vacuum) on 16 vCPUs (AMD EPYC), summing to 4.5 min.", "r²SCAN+rVV10 single point, 4 runs: from 12 s (9 atoms, 140 k-points) to 14 s (18 atoms, 12 k-points, cell with vacuum) on 4 vCPUs (AMD EPYC), summing to 52 s.", "r²SCAN+rVV10 single point with band energies, 3 runs (cell with vacuum): from 36 s (27 atoms, 28 k-points, bands at 26 k-points) to 2.9 min (72 atoms, 32 k-points, bands at 17 k-points) on 16 vCPUs (AMD EPYC), summing to 4.1 min.", "r²SCAN+rVV10 single point with band energies (9 atoms, 80 k-points, bands at 1 k-point): 7 s on 4 vCPUs (AMD EPYC).", "HSE06 single point with band energies (9 atoms, 80 k-points, bands at 5 k-points): 21 s on 16 vCPUs (AMD EPYC).", "HSE06 single point, 3 runs (cell with vacuum): from 28 s (18 atoms, 8 k-points) to 2.2 min (45 atoms, 6 k-points) on 16 vCPUs (AMD EPYC), summing to 3.1 min.", "Together these used 8.2 vCPU-hours.", "These runs were for 3 cuts of its faces together."]}}